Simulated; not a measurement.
{"formula": "LaCo3Cu2", "space_group": "P6/mmm", "property": "magnetocrystalline anisotropy and orbital moments", "method": {"name": "r²SCAN with spin–orbit coupling, in the projected form, by second variation, summed by tetrahedra, without the spins' canting", "program": "dft", "known_error": "On 20 ferromagnetic metals in our tests, given their measured structures and orders, it had the measured easy direction for 16 and the anisotropy constant within a factor of two for 10, but another order can reverse its sign. r²SCAN has no unique form for spins that can tilt. On 60 random magnets with small cells, in the DFT code but with smearing, older PAW data and coarser k-meshes, the spin–orbit part in its multicollinear form, which we trust less, differed from the projected form's by a median of 21%, and had the other sign for 6."}, "notes": ["The anisotropy is for 0 K, and includes the dipolar energy. We haven't tested the orbital moments against measurements.", "The remaining notes are on the crystal's structure and ground state.", "r²SCAN puts the magnetic metals Cr, Fe and Co too low in energy beside many of their compounds, so one that has been made can seem unstable, most of all where that element is among its competing phases.", "r²SCAN can give a metal moments that are too large, or that the real one lacks, and can choose the wrong order."], "values": {"anisotropy_constant_MJ_per_m3": 0.56, "anisotropy_energy_meV_per_magnetic_atom": 0.1, "easy_axis": "c", "direction_is_clear_of_the_k_point_error": true, "orbital_moments_μB": {"spins along c": {"Co": 0.075}, "spins along a": {"Co": 0.071}}}, "structure": {"cell": {"a": 5.004, "c": 4.129}, "sites": [["La", "1a", 0, 0, 0], ["Co", "3g", 0.5, 0, 0.5], ["Cu", "2c", "1/3", "2/3", 0]], "relaxed_in": "r²SCAN", "starting_structure": "a calculated one from the Alexandria database"}, "ground_state": {"method": "r²SCAN", "program": "dft", "energy_above_hull_meV_per_atom": 58, "magnetic_order": "antiferromagnetic"}, "notes_on_the_results": {"notes": ["In the calculated order, spins are parallel out to 2.50 Å, and opposed in all of the Co–Co pairs at 4.13 Å and in none at 4.33 Å. The real crystal's pattern can be another.", "Spin–orbit coupling is added to the collinear state by second variation. In r²SCAN the spin moments within atomic spheres are Co ±1.72 μB.", "The easy axis is c. Spins at right angles to it, along a, cost 0.104 meV per magnetic atom more, so K = 0.56 MJ/m³, to within about 0.03 from the k-points and how they are summed.", "In meV per magnetic atom, the energy along a less that along c is made of +0.152 from spin–orbit coupling in second variation with smearing, +0.000 from removing the smearing and −0.047 from the dipolar fields between the atoms (without a sample's shape). Half the change in each element's spin–orbit energy is La +0.046, Co +0.057, Cu +0.046. That splits what two elements cause together equally between them, and would add up to the first part if second order were exact.", "Orbital moments are means over a site's atoms, projected on orthogonalised (Löwdin) atomic orbitals, in second variation, and positive where parallel to the atom's spin.", "The dipolar part is summed over the spin density of the run without spin–orbit coupling. It leaves out each atom's field on itself, taking an atom to be all the points that lie nearest to it. With touching spheres as the atoms, it would be −0.046 meV per magnetic atom, in place of −0.047.", "In its projected form, r²SCAN sees the spin density only along the direction that is being tested, so a tilt of the spins away from that direction has no exchange field. Symmetry lets the spins cant when they lie along some of these directions. The projected form leaves out the energy of that canting, which can exceed the whole anisotropy, and reverse its sign.", "The finest k-mesh has 2,560 points. The directions' energies are summed on it by tetrahedra, which have no smearing but converge more slowly with the k-mesh. The density, the spin and orbital moments and the elements' shares have a Gaussian smearing of 0.1 eV. The PAW data and the cutoff, of 561 eV, are the defaults of the DFT code."]}, "run_times": {"this_property": ["r²SCAN single point (12 atoms, 320 k-points, spin-polarised): 86 s on 4 vCPUs (Intel Xeon).", "NumPy and SciPy, dipolar sum over the spin density: 16 s on 4 vCPUs (Intel Xeon).", "r²SCAN single point with force-theorem magnetic anisotropy, continued from the converged state (12 atoms, 320 k-points, 2,560-point k-mesh for the non-self-consistent bands, spin-polarised): 13 min on 4 vCPUs (Intel Xeon).", "Together these used 60 vCPU-minutes."]}}